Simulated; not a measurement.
{"formula": "Ca2Ni2Al", "space_group": "C2/c", "property": "orbital make-up of the electronic states", "method": {"name": "r²SCAN, with Löwdin's projections of the states", "program": "our DFT code", "known_error": "In our tests on 61 crystals, our DFT code and VASP agreed within 0.05 eV on a centre and 1 point on a share nine times in ten, but another choice of orbitals often changes a share by 10 to 60% of itself, and typically moves a centre by 0.1 eV, or by 0.3 for an early metal's d and 0.7 for a metal's p."}, "notes": ["Our DFT code projects the states on free atoms' orbitals, made orthogonal by Löwdin's method, and our own script averages over energy, so counts and shares are approximate.", "A shell's centre is the mean energy of the middle 80% of its filled states, over all its element's atoms, and its marks are the means around their 10% and 90% points. Its count includes its share of the bonds, so a formally empty shell has one too.", "Energies are from the Fermi level, and states are counted down to −12 eV, or −17 for Al 3p. A shell may have gaps between its marks, so its centre is a mean and needn't be a level. Weight in a distant band can pull a mark far out, and the centre too.", "Densities of states are of both spins, and are converged to about 5%, except beside narrow peaks and in dips. Those at the Fermi level are averaged over about 0.1 eV, so beside a steep edge they take in its tail.", "The rest of the states lies in shells that aren't named, such as most elements' outer s, or in no orbital, as between the atoms. Most metals' empty p shells aren't projected on, so their neighbours' counts and shares take in part of that weight.", "The empty d shell of Ca is projected on for the shares, and not for the counts.", "The d shell of Ca is wide enough to take in part of the neighbours' states, so its weight at the Fermi level can be too high."], "values": {"filled_shells": {"Ni 3d": {"electrons_per_atom": 9.0, "centre_eV": -1.63, "lower_mark_eV": -2.4, "upper_mark_eV": -0.9}, "Al 3p": {"electrons_per_atom": 2.9, "centre_eV": -2.34, "lower_mark_eV": -4.2, "upper_mark_eV": -0.3}}, "states_at_the_fermi_level_per_eV_per_atom": 0.45, "mean_states_per_eV_per_atom_in_ranges_from_the_fermi_level": {"−1.5 to 0 eV": 1.32, "−0.3 to 0 eV": 0.54, "0 to 0.3 eV": 0.34, "0 to 1.5 eV": 0.55}, "shares_at_the_fermi_level_percent": {"Al 3p": 33, "Ni 3d": 31, "Ca 3d": 21, "the rest": 15}, "states_at_the_fermi_level_per_eV_per_atom_of_its_element": {"Ca 3d": 0.23, "Ni 3d": 0.35, "Al 3p": 0.73}}, "structure": {"cell": {"a": 9.394, "b": 5.651, "c": 7.492, "beta": 101.74}, "sites": [["Ca", "8f", 0.1493, 0.1301, 0.1477], ["Ni", "8f", 0.1316, 0.3642, 0.5033], ["Al", "4e", 0, 0.6064, 0.25]], "relaxed_in": "r²SCAN", "starting_structure": "a calculated one from the Alexandria database"}, "ground_state": {"method": "r²SCAN", "program": "our DFT code", "energy_above_hull_meV_per_atom": 35, "magnetic_order": "none"}, "notes_on_the_results": {"notes": ["Within 1.5 eV of the Fermi level the density of states, per eV and atom and averaged over about 0.1 eV, is highest (4.35) at −1.45 eV. It stays above half of that from −1.98 to −1.27 eV, which reaches beyond those 1.5 eV. Within 1.5 eV of the Fermi level it is lowest (0.30) at +0.10 eV."]}, "run_times": {"this_property": ["Our DFT code, r²SCAN single point with density of states, 2 runs (10 atoms, 320 k-points, 1,764-point k-mesh for the density of states): 43 to 65 s each on 16 vCPUs.", "Of these, the runs added for the analysis of the shells (methods run: r²SCAN) used 17 vCPU-minutes.", "Of these, the runs added for the analysis of the Fermi level (methods run: r²SCAN) used 11 vCPU-minutes.", "A calculation may also rest on runs that weren't added for it."]}}